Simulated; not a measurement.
{"formula": "CoRuRh4", "space_group": "Pmmm", "property": "magnetocrystalline anisotropy and orbital moments", "method": {"name": "r²SCAN with spin–orbit coupling, in the projected form, by second variation, summed by tetrahedra", "program": "dft", "known_error": "On 20 ferromagnetic metals in our tests, given their measured structures and orders, it had the measured easy direction for 16 and the anisotropy constant within a factor of two for 10, but another order can reverse its sign. r²SCAN has no unique form for spins that can tilt. On 60 random magnets with small cells, in the DFT code but with smearing, older PAW data and coarser k-meshes, the spin–orbit part in its multicollinear form, which we trust less, differed from the projected form's by a median of 21%, and had the other sign for 6. In the projected form, second variation came within 10% of self-consistent runs for 56 of the 58 of those that had both."}, "notes": ["The anisotropy is for 0 K, and includes the dipolar energy. We haven't tested the orbital moments against measurements.", "An element's sites are numbered as they come in the structure.", "The remaining notes are on the crystal's structure and ground state.", "r²SCAN puts the magnetic metals Cr, Fe and Co too low in energy beside many of their compounds, so one that has been made can seem unstable, most of all where that element is among its competing phases.", "r²SCAN can give a metal moments that are too large, or that the real one lacks, and can choose the wrong order."], "values": {"anisotropy_constant_MJ_per_m3": 0.34, "anisotropy_energy_meV_per_magnetic_atom": 0.17, "easy_axis": "c", "hard_axis": "a", "direction_is_clear_of_the_k_point_error": true, "orbital_moments_μB": {"spins along c": {"Co": 0.102, "Rh1": 0.004, "Rh2": 0.035}, "spins along b": {"Co": 0.096, "Rh1": 0.002, "Rh2": 0.036}}}, "structure": {"cell": {"a": 2.665, "b": 3.756, "c": 7.989}, "sites": [["Co", "1a", 0, 0, 0], ["Ru", "1h", 0.5, 0.5, 0.5], ["Rh", "2q", 0, 0, 0.3332], ["Rh", "2t", 0.5, 0.5, 0.1611]], "relaxed_in": "r²SCAN", "starting_structure": "a calculated one from the Alexandria database"}, "ground_state": {"method": "r²SCAN", "program": "dft", "energy_above_hull_meV_per_atom": 66, "magnetic_order": "antiferromagnetic"}, "notes_on_the_results": {"notes": ["In the calculated order, spins are parallel out to 7.97 Å, and opposed in half of the Co–Co pairs at 7.99 Å and in all at 8.42 Å. The real crystal's pattern can be another.", "Spin–orbit coupling is added to the collinear state by second variation. In r²SCAN the spin moments within atomic spheres are Co ±2.16, Rh1 ±0.10, Rh2 ±0.51 μB. The magnetic atoms are taken to be those of Co.", "The easiest direction is c. Spins along b cost 0.170 meV per magnetic atom more, and along a, the hardest, 0.598. The barrier between the first two is K = 0.341 MJ/m³, to within about 0.051 from the k-points and how they are summed.", "In meV per magnetic atom, the energy along b less that along c is made of +0.249 from spin–orbit coupling in second variation with smearing, +0.003 from removing the smearing and −0.082 from the dipolar fields between the atoms (without a sample's shape). Half the change in each element's spin–orbit energy is Co +0.209, Ru +0.062, Rh −0.024. That splits what two elements cause together equally between them, and would add up to the first part if second order were exact.", "Orbital moments are means over a site's atoms, projected on orthogonalised (Löwdin) atomic orbitals, in second variation, and positive where parallel to the atom's spin.", "The dipolar part is summed over the spin density of the run without spin–orbit coupling. It leaves out each atom's field on itself, taking an atom to be all the points that lie nearest to it.", "In its projected form, r²SCAN sees the spin density only along the direction that is being tested, so a tilt of the spins away from that direction has no exchange field.", "The finest k-mesh has 7,560 points. The directions' energies are summed on it by tetrahedra, which have no smearing but converge more slowly with the k-mesh. The density, the spin and orbital moments and the elements' shares have a Gaussian smearing of 0.1 eV. The PAW data and the cutoff, of 561 eV, are the defaults of the DFT code."]}, "run_times": {"this_property": ["r²SCAN single point (12 atoms, 280 k-points, spin-polarised): 44 s on 8 vCPUs (Intel Xeon).", "NumPy and SciPy, dipolar sum over the spin density: 5 s on 8 vCPUs (Intel Xeon).", "r²SCAN single point with force-theorem magnetic anisotropy, continued from the converged state, 2 runs (12 atoms, 280 k-points, spin-polarised): 4.4 min (2,240-point k-mesh for the non-self-consistent bands) and 11 min (7,560-point k-mesh for the non-self-consistent bands) on 8 vCPUs (Intel Xeon).", "Together these used 2.2 vCPU-hours."]}}